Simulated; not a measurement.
{"step": "CH3CH(CH3)OH* → CH3C(CH3)OH* + H*", "covered_by": "CH2CHCH2*, 3 in the cell, or 2.9 a nm²", "face": "Ir(111)", "about": "Part of a network of reactions for the thermal atomic layer deposition of Ir on itself. The slab was cut from the crystal at rev-vdW-DF2's lattice (a = 3.859 Å), and is 11.1 Å thick, with its lowest 67% of atoms held. In rev-vdW-DF2's tests of this slab with Cl, CO and an adatom, a finer k-mesh than the energies' moved an energy of adsorption by up to 0.02 eV (1.0%), a wider cell (where the site was the same) by 0.05 eV (2.3%), and more held layers by 0.06 eV (2.9%), where the percentages are of those energies' mean size.", "method": "Plane-wave PAW DFT in our DFT code. rev-vdW-DF2 made the structures and vibrations, from starts that learned potentials proposed, and r²SCAN+rVV10, optB88-vdW and RPBE are single points on those structures. optB88-vdW is close kin to rev-vdW-DF2, so their agreement shows little. RPBE has no dispersion, so it binds large fragments too weakly, to the slab and to each other. A star marks what is adsorbed. Energies are electronic, with no zero-point energy unless they say so. PET-MAD ran with D3 dispersion. The slab is Ir96, with its lowest 64 atoms held, in a cell of 1.03 nm² by 30 Å, with a dipole correction. Its k-mesh is 2×2 shifted for structures and 3×3 shifted for energies, which are extrapolated from a Gaussian smearing of 0.2 eV. Each energy had a search for lower electronic states. rev-vdW-DF2's also tested for a magnet, and the other methods have spin only where it found one. In a bond or a structure the slab's atoms are marked (s) and the layer's (l), and z is from the slab's highest atom under the layer alone. Atoms count as bonded within 1.22 times the sum of their covalent radii plus 0.1 Å, and hollows of different stacking aren't told apart. Wavenumbers are with the slab held still, so by the reduced mass the stretch of a bond to one of its atoms is too low, by up to about half where that atom is much the lighter. The layer is held still too, so the stretch of a heavy atom's bond to one of its light atoms can be several times too low. The layer's copies are spectators, and whatever the equation names is added to them. Every structure has that same count, which stay whole on the slab but are arranged anew, and its energy is taken against the layer alone, as its own search arranged it, which needn't be the lowest way. What is added can squeeze the spectators into the rest of a small cell, which can cost more than on a wide face at this coverage. Only a metal atom that is added, bare or in a complex, may bond to spectators, and not if one of its ligands is their like. Any other bond to one counts as another species, and so as another step. Whether such a layer would form, or last at a process's temperature, isn't tested here. Each reactant and product is at its lowest found, in a cell of its own with the whole layer.", "the_layer_alone_in_rev-vdW-DF2": {"copies_by_their_bonds": {"C to 1 Ir (×3)": 3}}, "search": "The learned potential PET-MAD began 18 scans and 40 guesses with the bonds half made, tried tops in 64 further arrangements of the spectators, and refined the lowest. DFT tried 3 of its lowest paths, and a lower one may exist. Moves between sites, of the spectators too, are taken to be faster than the step.", "known_errors": ["Against 15 barriers of small molecules on Ru, Rh, Ir and NiAl, derived from measurements (three are those of functionals that match molecular beams, one of them RPBE), the mean absolute error was 0.41 eV (46% of the mean size) in rev-vdW-DF2, 0.50 (55%) in r²SCAN+rVV10, 0.35 (39%) in optB88-vdW and 0.16 (18%) in RPBE. On average rev-vdW-DF2 put the 7 from the gas 0.56 eV (77%) too low, the 5 splittings on the surface 0.29 eV (31%) too low and the 3 recombinations 0.28 eV (22%) too high. In rev-vdW-DF2, 29 differences between them of over 0.2 eV (0.87 on average) were 58% off, and 86% had the right sign. So rev-vdW-DF2 missed our pass mark (0.2 eV and 25%, with differences under 50% off and 85% right in sign). RPBE met it. Trends between faces are barely tested. No measured case had a halogen, a precursor or a large ligand, or was on Mo or a silicide.", "That check is of clean faces. Among spectators only two values were checked, water's binding among O on Ru and CO's barrier to burning among O on Rh (with 0.44 of a layer, against the measured 0.5), and the mean absolute error was 0.18 eV (20% of the mean size) in rev-vdW-DF2, 0.33 (37%) in r²SCAN+rVV10, 0.18 (21%) in optB88-vdW and 0.27 (30%) in RPBE. These are too few for a pass.", "A lower arrangement may exist. A fragment that is no step's reactant has seldom had such a start.", "Of 161 random states and tops on covered faces, a search twice as long from another seed found one lower by over 0.1 eV for 29 (18%), by 1.12 eV at most, and only a higher one for 25. It found one for 1 of the 2 that had none.", "In 14 random cases with no spin in the narrower cells, VASP's r²SCAN+rVV10 gave the saddles' heights over their two ends within 0.008 eV of this program's on average (1.0% of their mean size), and 0.04 eV at worst."], "outcome": "The top is a saddle that was converged on DFT's forces, with a negative curvature along its mode. DFT relaxations from its two sides gave the structures before and after it. Those could stop at 0.05 eV/Å, so either may be a shelf and no true minimum.", "top_above_the_reactants_eV": {"covered": {"rev-vdW-DF2": 1.08, "r²SCAN+rVV10": 1.04, "optB88-vdW": 1.15, "RPBE": 1.32, "range": "0.28 eV, 24% of their mean size (0.11 eV without RPBE)"}, "clean": {"rev-vdW-DF2": 0.8, "r²SCAN+rVV10": 0.85, "optB88-vdW": 0.86, "RPBE": 0.94}}, "top_above_the_free_molecule_eV": {"covered": {"rev-vdW-DF2": 0.49, "r²SCAN+rVV10": 0.32, "optB88-vdW": 0.55, "RPBE": 2.27, "range": "1.95 eV, 215% of their mean size (0.23 eV without RPBE)", "signs": "agree"}, "clean": {"rev-vdW-DF2": -0.06, "r²SCAN+rVV10": -0.24, "optB88-vdW": -0.05, "RPBE": 0.97}}, "rise_of_the_top_from_the_clean_face_eV": {"rev-vdW-DF2": 0.55, "r²SCAN+rVV10": 0.55, "optB88-vdW": 0.61, "RPBE": 1.29, "range": "0.74 eV, 99% of their mean size (0.06 eV without RPBE)", "signs": "agree"}, "rates": {"about": "By transition-state theory, at kT/h over the highest in free energy of the top and the two sides, with no tunnelling, diffusion or count of equivalent paths. Where two fragments meet, a constant is per site, and is to be multiplied by both coverages. The adsorbate's atoms vibrate harmonically on a rigid slab, with imaginary modes and those under 50 cm⁻¹ raised to that, which understates the entropy of what is loosely bound. They leave out the layer's own vibrations and the entropy of its arrangements. The products apart have no energy here, so no rise to them is counted.", "°C": [200, 300, 400], "forward": {"rev-vdW-DF2_zero_point_change_to_the_top_eV": -0.17, "rev-vdW-DF2_prefactor_over_the_top_at_300_°C_per_s": "4.4e+12", "log10_rate_constant_per_s": {"rev-vdW-DF2": [2.8, 4.6, 5.9], "r²SCAN+rVV10": [3.3, 5.0, 6.2], "optB88-vdW": [2.1, 4.0, 5.3], "RPBE": [0.2, 2.5, 4.0], "range": [3.1, 2.5, 2.2], "range_without_RPBE": [1.2, 1.0, 0.9]}}, "from_the_gas": {"about": "Of an ideal gas that is trapped at every collision, and then either leaves or takes this step, on 15 sites a nm². It assumes a free way to where the path begins, which may be a ready hole in the layer, so the real chance may be orders of magnitude lower.", "collisions_per_site_and_s_at_10_Pa": [10000.0, 9500.0, 8700.0], "log10_chance_per_collision_if_the_way_in_is_free": {"rev-vdW-DF2": [-8.4, -7.5, -6.9], "r²SCAN+rVV10": [-6.5, -6.0, -5.6], "optB88-vdW": [-9.1, -8.1, -7.4], "RPBE": [-27.3, -23.2, -20.2], "range": [20.8, 17.2, 14.6], "range_without_RPBE": [2.6, 2.1, 1.8]}}}, "in_rev-vdW-DF2": {"apart": {"CH3CH(CH3)OH*": "O to 1 Ir", "H*": "H to 1 Ir"}, "along_the_path": {"before": {"eV_against_the_top_on_the_structures_mesh": -0.92, "parting_C5–H6_Å": 1.13, "bonded": "no bond to the slab"}, "top": {"eV_against_the_top_on_the_structures_mesh": 0.0, "parting_C5–H6_Å": 1.67, "bonded": "H to 1 Ir"}, "after": {"eV_against_the_top_on_the_structures_mesh": -0.74, "parting_C5–H6_Å": 2.42, "bonded": "C to 1 Ir; H to 2 Ir; O to 1 Ir"}}, "at_the_top": {"bonds_to_the_slab_Å": {"H6–Ir(s)": [1.61]}, "own_bonds_Å": {"C1–C5": 1.51, "C5–C7": 1.51, "C5–O11": 1.38}, "bader_charge_e": 0.11, "bader_charges_e": {"C1": 0.02, "C5": 0.51, "C7": 0.03, "O11": -1.07}, "work_function_eV": {"the_layer_alone": 4.14, "with_it": 4.07}, "wavenumbers_cm-1": "701i 71 82 109 142 150 216 247 268 373 419 435 451 535 773 907 956 971 1040 1095 1191 1308 1340 1351 1408 1411 1420 1430 2125 2907 2918 2980 2990 3022 3029 3295", "to_the_nearest_spectators_Å": ["H3–H(l) 1.96", "H2–H(l) 2.29", "O11–H(l) 2.55"], "structure_Å": "C1 0.00 0.00 3.00; H2 0.61 0.71 2.42; H3 0.48 -0.99 2.92; H4 -0.01 0.31 4.06; C5 -1.43 -0.02 2.50; H6 -1.25 -1.23 1.35; C7 -2.36 -0.97 3.23; H8 -1.92 -1.97 3.32; H9 -3.32 -1.05 2.69; H10 -2.54 -0.57 4.24; O11 -2.01 1.23 2.51; H12 -1.45 1.85 1.98; Ir(s) -1.35 -0.46 -0.06; H(l) 0.06 -2.86 2.54; H(l) 0.87 2.98 2.22; H(l) -4.55 1.04 2.31"}}, "notes": ["In RPBE the reactant lies above the free molecule at this structure, so barriers and rates from that state mean little there."], "run_times": ["a search for a fragment's layers with the learned potential PET-MAD (152 atoms): 3,305 s on 16 vCPUs (AMD EPYC).", "anneals by molecular dynamics, and relaxations with a learned potential, and not DFT (120 atoms): 92 s on one shared H100.", "relaxations with a learned potential, and not DFT (120 atoms): 2 s on one shared H100.", "rev-vdW-DF2 relaxation of a slab in our DFT code, 5 runs (120 atoms): 122 to 184 s each on 16 vCPUs (AMD EPYC).", "rev-vdW-DF2 single point on a slab in our DFT code, with a search for lower electronic states, 3 runs (120 to 132 atoms): 51 to 1,095 s each on 16 vCPUs (AMD EPYC, Intel Xeon).", "a search for a fragment's poses with the learned potential PET-MAD (108 atoms): 868 s on 16 vCPUs (AMD EPYC).", "a search for a step's saddles with the learned potential PET-MAD, 2 runs (108 to 132 atoms): 1,651 to 3,623 s each on 16 vCPUs (AMD EPYC, Intel Xeon).", "a search for a fragment's poses among spectators with the learned potential PET-MAD (132 atoms): 467 s on 16 vCPUs (Intel Xeon).", "rev-vdW-DF2 search for a saddle and its ends in our DFT code, with the learned potential PET-MAD choosing the steps (132 atoms): 1,905 s on 16 vCPUs (Intel Xeon).", "r²SCAN+rVV10 single point on a slab in our DFT code, with a search for lower electronic states, 2 runs (120 to 132 atoms): 239 to 538 s each on 16 vCPUs (AMD EPYC, Intel Xeon).", "optB88-vdW single point on a slab in our DFT code, with a search for lower electronic states, 2 runs (120 to 132 atoms): 108 to 279 s each on 16 vCPUs (AMD EPYC, Intel Xeon).", "RPBE single point on a slab in our DFT code, with a search for lower electronic states, 2 runs (120 to 132 atoms): 60 to 164 s each on 16 vCPUs (AMD EPYC, Intel Xeon).", "rev-vdW-DF2 force constants of an adsorbate by finite differences in our DFT code, 2 runs (132 atoms): 979 to 1,471 s each on 16 vCPUs (AMD EPYC, Intel Xeon)."]}